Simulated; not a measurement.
{"formula": "C13H12F3NO2", "space_group": "P2_1", "property": "refractive index and optical absorption", "method": {"name": "r²SCAN+rVV10 by independent particles, moved to HSE06's gap, without excitons, local fields, phonons or spin–orbit coupling", "program": "dft", "known_error": "In our tests on three crystals of molecules or rare-gas atoms the refractive index was 6 to 9% too high, partly because their relaxed cells are denser than the measured ones."}, "notes": ["Local fields, which are strong in a molecule or a molecular ion, would lower the index most along its bonds, and can halve the birefringence, though they hardly changed a carbonate's.", "The onsets rest on HSE06's gap, which is too narrow in such crystals, and leave out excitons, which lower a real edge and so take back much of that error, or reverse it. In our two tests, that gap lay 0.3 and 0.4 eV above the measured edge of absorption.", "Coordinates of k are in the reciprocal axes of the conventional cell.", "The remaining notes are on the crystal's structure and ground state.", "In a crystal of molecules, the gap in r²SCAN+rVV10 was typically 35 to 45% narrower than by G₀W₀ in our tests."], "structure": {"cell": {"a": 7.989, "b": 5.316, "c": 13.57, "beta": 90.45}, "sites": [["C", "2a", 0.0302, 0, 0.1447], ["C", "2a", 0.149, 0.9932, 0.3184], ["C", "2a", 0.1844, 0.0714, 0.5352], ["C", "2a", 0.1829, 0.0323, 0.2083], ["C", "2a", 0.2137, 0.0911, 0.636], ["C", "2a", 0.227, 0.2235, 0.3639], ["C", "2a", 0.2482, 0.2523, 0.4706], ["C", "2a", 0.2531, 0.303, 0.2021], ["C", "2a", 0.3059, 0.2921, 0.6733], ["C", "2a", 0.3402, 0.455, 0.5089], ["C", "2a", 0.3677, 0.4748, 0.6095], ["C", "2a", 0.3804, 0.0627, 0.9274], ["C", "2a", 0.4241, 0.3111, 0.1535], ["H", "2a", 0.0152, 0.9854, 0.3352], ["H", "2a", 0.1132, 0.9134, 0.5066], ["H", "2a", 0.1648, 0.949, 0.6854], ["H", "2a", 0.1696, 0.4322, 0.1627], ["H", "2a", 0.2044, 0.8181, 0.3453], ["H", "2a", 0.2767, 0.8985, 0.1825], ["H", "2a", 0.2867, 0.0027, 0.874], ["H", "2a", 0.3303, 0.3104, 0.7515], ["H", "2a", 0.3673, 0.2616, 0.944], ["H", "2a", 0.3706, 0.947, 0.9933], ["H", "2a", 0.3919, 0.5926, 0.4586], ["H", "2a", 0.4379, 0.6325, 0.639], ["O", "2a", 0.4541, 0.5354, 0.1136], ["O", "2a", 0.4775, 0.6384, 0.8459], ["N", "2a", 0.2777, 0.3917, 0.3031], ["F", "2a", 0.0314, 0.2635, 0.8499], ["F", "2a", 0.0621, 0.0455, 0.0488], ["F", "2a", 0.0953, 0.6562, 0.8295]], "relaxed_in": "r²SCAN+rVV10", "starting_structure": "a measured one from the Crystallography Open Database"}, "values": {"refractive_index_at_long_wavelengths": 1.68, "electronic_permittivity": 2.84, "refractive_index_at_589_nm": 1.72, "refractive_index_at_589_nm_by_polarisation": {"nearly perpendicular to the bc plane": 1.59, "along b": 1.71, "at 3° from c": 1.85}, "birefringence_at_long_wavelengths": 0.221, "birefringence_at_589_nm": 0.266, "abbe_number": 23, "onset_of_direct_absorption_at_1_per_μm_eV": 4.47, "onset_above_band_gap_eV": 0.07, "onset_of_direct_absorption_at_10_per_μm_eV": 4.5, "direct_absorption_at_589_nm_per_μm": 0, "efficiency_of_an_ideal_solar_cell_0.5_μm_thick_by_direct_absorption_percent": 0.0}, "ground_state": {"method": "r²SCAN+rVV10", "program": "dft", "energy_above_hull_meV_per_atom": 261, "magnetic_order": "none"}, "notes_on_the_results": {"notes": ["Every transition is moved up by 0.81 eV, which makes the least direct gap 4.47 eV, as in HSE06. The band gap in HSE06 is 4.40 eV, and without phonons nothing is absorbed between the two.", "The transition across r²SCAN+rVV10's least direct gap, at a point near k = (0, 0.37, 0.08), is weak: its Kane energy 2|p|²/m is 0.07 eV, as a mean over polarisations. The first transition at that point whose mean Kane energy is 1 eV or more lies 0.06 eV higher. But absorption is strong just above that gap, so the transition across the least direct gap doesn't describe the edge.", "Some polarisation reaches 1 per μm at 4.47 eV, and at 4.61 eV all of them do, a spread of 0.14 eV. The first polarisation lies along c and the last along a, 90° apart.", "Up to 11 eV, the mean ε₂, smoothed by 0.1 eV, has 5 peaks, of which the lowest in energy and the most prominent are 4.3 at 4.7 eV, 1.2 at 5.6 eV, 3.0 at 6.2 eV and 1.7 at 7.6 eV.", "The remaining notes are on the crystal's structure and ground state.", "Its volume ends 6% smaller than in the measured structure from which it began. The calculation leaves out thermal and zero-point expansion."]}, "run_times": {"this_property": ["HSE06 single point with band energies (62 atoms, 12 k-points, bands at 8 k-points): 67 s on 16 vCPUs (Intel Xeon).", "r²SCAN+rVV10 single point with independent-particle optics (62 atoms, 30 k-points, 246 bands, k·p interpolation between the k-points): 1.7 min on 16 vCPUs (Intel Xeon).", "r²SCAN+rVV10 single point with independent-particle optics (62 atoms, 30 k-points, 1 k-point for the optics, 92 empty bands): 39 s on 16 vCPUs (AMD EPYC).", "Together these used 56 vCPU-minutes."]}}